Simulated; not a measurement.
{"formula": "ZnCrO4", "space_group": "Cmcm", "property": "electronic permittivity and Born charges", "method": {"name": "HSE06 perturbation theory, with the ions held, on the structure from r²SCAN", "program": "dft", "known_error": "In our tests of HSE06 on 19 crystals without moments, the electronic permittivity was typically 2% from the measured one, and at worst 35% too low."}, "notes": ["The indices and the reflectance, at normal incidence, hold well below the gap and above the vibrations, and the polarisability is by Clausius and Mossotti's relation. A single permittivity is a mean over directions, and the single index and the reflectance follow from the mean electronic permittivity. The principal indices are listed lowest first, and the birefringence is their spread.", "Tensors have x along a and y in the plane of a and b, and a Born tensor is that of the atom at its site's listed position, with a row for each direction of the field. An element's sites are numbered in the structure's order.", "The structure's stability wasn't tested in HSE06.", "The remaining notes are on the crystal's structure and ground state.", "The gap in r²SCAN is typically 20 to 30% too narrow, by our tests."], "values": {"electronic_permittivity": 4.02, "refractive_index": 2.01, "principal_refractive_indices": [1.927, 1.992, 2.093], "birefringence": 0.167, "reflectance_below_the_gap": 0.112, "electronic_polarisability_Å3_per_formula_unit": 8.57, "electronic_permittivity_tensor": [[4.38, 0, 0], [0, 3.97, 0], [0, 0, 3.71]], "born_charges_e": [{"site": "Zn", "mean": 2.86, "tensor": [[3.31, 0, 0], [0, 2.84, -1.03], [0, 0.79, 2.44]]}, {"site": "Cr", "mean": 3.6, "tensor": [[4.06, 0, 0], [0, 3.54, 0], [0, 0, 3.21]]}, {"site": "O1", "mean": -1.34, "tensor": [[-0.51, 0, 0], [0, -1.73, -1.01], [0, -1.32, -1.78]]}, {"site": "O2", "mean": -1.89, "tensor": [[-3.17, 1.34, 0], [1.28, -1.46, 0], [0, 0, -1.04]]}]}, "structure": {"cell": {"a": 5.503, "b": 8.281, "c": 6.279}, "sites": [["Zn", "4a", 0, 0, 0], ["Cr", "4c", 0, 0.3587, 0.25], ["O", "8f", 0, 0.2461, 0.0412], ["O", "8g", 0.2481, 0.974, 0.25]], "relaxed_in": "r²SCAN", "starting_structure": "a calculated one from the Materials Project"}, "ground_state": {"method": "r²SCAN", "program": "dft", "energy_above_hull_meV_per_atom": 0, "magnetic_order": "none"}, "run_times": {"this_property": ["HSE06 single point (12 atoms, 45 k-points): 11 s on 16 vCPUs (AMD EPYC).", "HSE06 DFPT permittivity and Born charges with their ground state (12 atoms, 45 k-points, further k-points of its own for the field's response): 46 s on 16 vCPUs (AMD EPYC).", "Together these used 15 vCPU-minutes."]}}